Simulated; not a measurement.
{"formula": "YRh2Ga", "space_group": "P4/mmm", "property": "optical response and colour of a metal", "method": {"name": "r²SCAN", "program": "dft", "known_error": "In our tests on 21 metals, its reflectance near 633 nm missed the measured one by 4 percentage points in the median, but by 19 to 28 in copper, TiN and AuAl₂, and in an earlier test by 38 in VN."}, "notes": ["The spectrum is that of independent particles, without local fields or spin–orbit coupling. The free electrons' damping isn't calculated, but taken as 0.1 eV. The transitions between bands are smeared by 0.1 eV, and their lifetimes, which would smooth peaks and dips, are left out.", "A reflectance is a flat surface's at normal incidence, and the colour is that of its mirror reflection in daylight. They and ε are means over polarisations. The film is free-standing and has that mean ε, and the sunlight is AM1.5G. The sphere is far smaller than the wavelength, and a value for a range is a mean over photon energy. The dip is the lowest clear local minimum from 390 to 750 nm, and its place is only rough.", "The lowest plasmon is taken as the first energy at which ε₁ rises through zero with an ε₂ under 2, or under 5 if that zero is sharp. The strongest peak of energy loss can lie far higher. Over 8 eV ε₁ often grazes zero, so the plasmon can be many eV wide, and another zero could have counted. Its energy hasn't been tested against measurement."], "values": {"unscreened_plasma_energy_of_free_electrons_eV": 3.22, "least_unscreened_plasma_energy_over_polarisations_eV": 2.88, "polarisation_of_plasmon_and_onset": "along c", "lowest_plasmon_eV": 15.48, "interband_onset_eV": 0.43, "reflectance_percent": {"450 nm": 52, "550 nm": 55, "633 nm": 52, "650 nm": 52}, "permittivity_at_633_nm": {"ε1": 4.0, "ε2": 21}, "dip_in_reflectance": {"wavelength_nm": 610, "reflectance_percent": 51}, "interband_ε2": {"0.5 eV": 11, "0.75 eV": 20, "1 eV": 38, "1.25 eV": 51, "1.5 eV": 30, "2 eV": 21, "3 eV": 11, "5 eV": 13}, "colour_CIELAB": {"L*": 79, "a*": -6, "b*": 2, "C*": 7}, "sunlight_absorbed_by_an_opaque_piece_percent": 44, "daylight_through_a_10_nm_film_percent": 19, "width_of_hyperbolic_range_eV": 0.0, "absorption_of_a_small_sphere_in_water_um2_per_um3": {"400 to 700 nm": 16, "700 to 1350 nm": 3.9}, "mean_interband_ε2_from_800_to_2500_nm": 32}, "structure": {"cell": {"a": 4.332, "c": 3.5}, "sites": [["Y", "1a", 0, 0, 0], ["Rh", "2e", 0, 0.5, 0.5], ["Ga", "1c", 0.5, 0.5, 0]], "relaxed_in": "r²SCAN", "starting_structure": "a calculated one from the Open Quantum Materials Database"}, "ground_state": {"method": "r²SCAN", "program": "dft", "energy_above_hull_meV_per_atom": 64, "magnetic_order": "none"}, "notes_on_the_results": {"notes": ["The free electrons' plasma energy is 3.22 eV (2.9 across c and 3.8 along c). The plasmon is given for light polarised along c, where the crystal conducts best. That polarisation's ε₁ first rises through zero at 0.55 eV, but with an ε₂ of 11 that is too damped to count as a plasmon. The lowest zero that is sharp, or has little loss, is the plasmon at 15.48 eV.", "Up to 8 eV, the mean ε₂ of the transitions between bands has local peaks of 51 at 1.2 eV, 16 at 4.2 eV and 7.1 at 6.7 eV. For light polarised along c, the ε₂ of the transitions between bands first reaches 1 at 0.43 eV. A clear window, in which it stays under 1 just above the plasmon, is looked for only where the plasmon lies under 5 eV.", "Between 0.5 and 5 eV, a small sphere of it in water absorbs with its most prominent peak at 3.16 eV, where its cross-section for each volume is 29 μm² per μm³ and ε is −1.4 + 11i for the polarisation that absorbs most. By 5 eV that cross-section has risen further, to 42. The sphere's plasmon needs ε₁ near −3.5 and a small ε₂.", "From 6.31 eV to 6.73 eV, ε₁ is negative for one polarisation and positive for another, and that is the widest of several such stretches. But to count as hyperbolic it has to be larger in size than ε₂ in both, and no such range is 0.05 eV wide. Within that stretch it comes nearest at 6.52 eV, where ε is 1.0 + 6.3i across c and −3.6 + 7.2i along c.", "The remaining notes are on the crystal's structure and ground state.", "The crystal lies 64 meV per atom above another structure of this formula, one from Alexandria in space group R-3m."]}, "run_times": {"this_property": ["r²SCAN single point with independent-particle optics (4 atoms, 864 k-points, 66 bands, k·p interpolation between the k-points): 67 s on 4 vCPUs (Intel Xeon)."]}}